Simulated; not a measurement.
{"formula": "Na2BaGdF8", "space_group": "I-4m2", "property": "magnetic ordering temperature, exchange couplings and magnons", "method": {"name": "r²SCAN linear response, with a classical Monte Carlo", "program": "The DFT code and UppASD 6.0.2"}, "notes": ["The spins are turned slightly, with all the electrons free to relax, and the energy is mapped on E = −Σ J e·e over pairs of unit vectors, so a positive J favours parallel spins.", "The Curie–Weiss temperature is much rougher than an ordering temperature, and can have the wrong sign where couplings compete.", "A coupling's neighbours are the number of such pairs that an atom of its first site has, on average.", "The remaining notes are on the crystal's structure and ground state.", "Without a U, r²SCAN can turn an insulating oxide or halide with moments into a metal.", "r²SCAN can choose the wrong magnetic order in a metal."], "caution": "Some of these results are doubtful; see the notes after them.", "values": {"curie_temperature_K": 75, "mean_field_temperature_K": 87, "curie_weiss_temperature_K": 87, "model_keeps_the_order": true, "magnon_bandwidth_meV": 11, "mean_spins_with_what_they_induce_μB": {"Gd": 6.0}, "chief_couplings": [{"pair": "Gd–Gd", "distance_Å": 5.61, "neighbours": 4, "J_meV": 2.65}, {"pair": "Gd–Gd", "distance_Å": 7.04, "neighbours": 8, "J_meV": 0.72}, {"pair": "Gd–Gd", "distance_Å": 7.94, "neighbours": 4, "J_meV": 0.27}, {"pair": "Gd–Gd", "distance_Å": 10.61, "neighbours": 16, "J_meV": 0.15}, {"pair": "Gd–Gd", "distance_Å": 11.22, "neighbours": 4, "J_meV": 0.22}]}, "structure": {"cell": {"a": 5.611, "c": 11.624}, "sites": [["Na", "2a", 0, 0, 0], ["Na", "2c", 0, 0.5, 0.25], ["Ba", "2b", 0, 0, 0.5], ["Gd", "2d", 0, 0.5, 0.75], ["F", "16j", 0.2275, 0.2547, 0.8644]], "relaxed_in": "r²SCAN", "starting_structure": "a calculated one from the Alexandria database"}, "ground_state": {"method": "r²SCAN", "program": "dft", "energy_above_hull_meV_per_atom": 94, "magnetic_order": "ferromagnetic"}, "notes_on_the_results": {"notes": ["An oxide or a halide without a gap is often a false metal, whose couplings can be far from the real crystal's.", "In this calculation it is a metal. The moment on F (0.11 μB) counts as induced, and not as a spin. Induced moments are by Hirshfeld's partitioning.", "All of one atom's couplings add up to: Gd +22.6 meV. The model fades them out between 12 and 24 Å, and each sum is of the faded ones, though the chief couplings are given whole.", "In the model this order is stable against every small turn, so no spiral, canting or other order lies lower.", "The magnons are from linear spin-wave theory without anisotropy, and the stiffness D of ħω = Dq² is 79 meV Å², the geometric mean of three principal values that run from 61 to 91. That is an exchange stiffness A of 1.0 pJ/m. But the long waves depend too much on distant couplings for that to be given as a value. The higher magnons would be broadened by the electrons' spin flips.", "The response is on a k-mesh of 600 points, with a smearing of 0.1 eV.", "A metal's distant couplings converge slowly. In our test on 142 metals of up to 16 atoms, by the force theorem, a k-mesh 1.5 times as fine, with the couplings faded out by 36 Å, changed the mean-field temperature by a median 1%. It changed those stiffnesses and magnon speeds that we would give as values by a median 3%, and one in ten by over 14%, and it reversed the order's stability against small turns in 9 of the metals.", "The remaining notes are on the crystal's structure and ground state.", "The ground state's Fermi level lies about 0.2 eV below a gap of about 5.4 eV, with 1 hole between them for every 12 atoms."]}, "run_times": {"this_property": ["r²SCAN single point (12 atoms, 75 k-points, spin-polarised, light settings): 6 s on 4 vCPUs (AMD EPYC).", "r²SCAN single point with exchange couplings (12 atoms, 600 k-points, spin-polarised): 7.0 min on 8 vCPUs (Intel Xeon).", "UppASD, classical Heisenberg Monte Carlo temperature scan with the model's ground state and spin waves (1 spin and 164 couplings per cell, supercells of some thousands of spins): 2.2 min on 2 vCPUs (Intel Xeon).", "Together these used 61 vCPU-minutes."]}}